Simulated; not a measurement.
{"formula": "CaZnPF", "space_group": "P4/nmm", "property": "refractive index and optical absorption", "method": {"name": "r²SCAN by independent particles, moved to HSE06's gap, without excitons, local fields, phonons or spin–orbit coupling", "program": "dft", "known_error": "In our tests on 54 crystals with direct gaps over 1.2 eV, it missed the refractive index measured below the gap by 3% on average, while Abbe numbers were about a quarter too high, and absorption near the edge was often only half the measured."}, "notes": ["The onsets share the error of HSE06's gap. In our tests on 150 semiconductors to which it gave 1 to 4 eV, HSE06 missed the measured gap by 0.3 eV on average, and was up to about 1 eV too narrow in ionic ones.", "The remaining notes are on the crystal's structure and ground state.", "The gap in r²SCAN is typically 20 to 30% too narrow, by our tests."], "values": {"refractive_index_at_long_wavelengths": 2.61, "electronic_permittivity": 6.79, "refractive_index_at_589_nm": 2.81, "refractive_index_at_589_nm_by_polarisation": {"across c": 2.9, "along c": 2.62}, "birefringence_at_long_wavelengths": 0.198, "birefringence_at_589_nm": 0.278, "abbe_number": null, "onset_of_direct_absorption_at_1_per_μm_eV": 3.35, "onset_above_band_gap_eV": 1.25, "onset_of_direct_absorption_at_10_per_μm_eV": 3.63, "direct_absorption_at_589_nm_per_μm": 0, "efficiency_of_an_ideal_solar_cell_0.5_μm_thick_by_direct_absorption_percent": 2.2}, "structure": {"origin_choice": 2, "cell": {"a": 3.893, "c": 8.638}, "sites": [["Ca", "2c", 0.25, 0.25, 0.3505], ["Zn", "2a", 0.75, 0.25, 0], ["P", "2c", 0.25, 0.25, 0.8267], ["F", "2b", 0.75, 0.25, 0.5]], "relaxed_in": "r²SCAN", "starting_structure": "a calculated one from the Alexandria database"}, "ground_state": {"method": "r²SCAN", "program": "dft", "energy_above_hull_meV_per_atom": 38, "magnetic_order": "none"}, "notes_on_the_results": {"notes": ["Every transition is moved up by 0.54 eV, which makes the least direct gap 2.10 eV, as in HSE06. That is also its band gap.", "The transition across r²SCAN's least direct gap, at Γ, is forbidden or nearly so: its Kane energy 2|p|²/m is under 0.01 eV. The first transition at that point whose mean Kane energy is 1 eV or more lies 1.34 eV higher.", "Direct absorption that is under 1 per μm, but can still matter in a thick piece, begins at the least direct gap of 2.10 eV.", "Some polarisation reaches 1 per μm at 3.34 eV, and at 3.74 eV all of them do, a spread of 0.40 eV. By axis, it is first reached at 3.34 eV across c and 3.74 eV along c.", "Up to 9 eV, the mean ε₂, smoothed by 0.1 eV, has peaks of 8.0 at 4.0 eV, 16 at 4.7 eV and 21 at 5.5 eV.", "The mean index rises by 0.1687 from 656 to 486 nm, for an Abbe number of 10.7, which doesn't count, since the crystal absorbs at or near those wavelengths.", "Sunlight (AM1.5G) offers 12.4 mA/cm² above the band gap of 2.10 eV, of which a film 500 nm thick on a mirror, with no reflection at its front, absorbs 1.4. With only the radiative loss of a perfect absorber with that gap, a film's efficiency would be 2.2%."]}, "run_times": {"this_property": ["HSE06 single point (8 atoms, 64 k-points): 9 s on 16 vCPUs (AMD EPYC).", "r²SCAN single point with independent-particle optics, 2 runs (8 atoms, 128 k-points): 9 s (1 k-point for the optics, 23 empty bands) and 96 s (38 empty bands, k·p interpolation between the k-points) on 4 vCPUs (AMD EPYC).", "Together these used 9.4 vCPU-minutes."]}}